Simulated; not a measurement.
{"formula": "PdF2", "space_group": "P4_2/mnm", "property": "band gap and magnetic moments under pressure", "method": {"name": "r²SCAN, from cells of slightly less and more volume with the shape and atoms relaxed, at 0 K", "program": "dft", "known_error": "In our tests of r²SCAN on nine mostly stiff crystals without moments, the gap's dE/d ln V was on average 1.0 eV from the measured one and its dE/dP 7 meV per GPa, though a soft crystal's error per GPa can be many times that, and those tests say nothing of a magnet's slopes."}, "notes": ["The remaining notes are on the crystal's structure and ground state.", "r²SCAN can choose the wrong magnetic order, or give one to a crystal that really has none."], "caution": "Some of these results are doubtful; see the notes after them.", "structure": {"cell": {"a": 5.017, "c": 3.348}, "sites": [["Pd", "2a", 0, 0, 0], ["F", "4f", 0.303, 0.303, 0]], "relaxed_in": "r²SCAN", "starting_structure": "a measured one from the Crystallography Open Database"}, "values": {"gap_slope_with_pressure_meV_per_GPa": 0.5, "gap_slope_with_log_volume_eV": -0.05, "least_direct_gap_slope_with_log_volume_eV": -0.06, "log_moment_slope_with_log_volume": 0.19, "hydrostatic_bulk_modulus_GPa": 104}, "ground_state": {"method": "r²SCAN", "program": "dft", "energy_above_hull_meV_per_atom": 0, "band_gap_eV": 1.45, "magnetic_order": "antiferromagnetic"}, "notes_on_the_results": {"notes": ["With 2% less and more volume (steps of 0.02 in ln V), and the shape and atoms relaxed, in the same magnetic order, the pressure changes by +2.18 and −1.98 GPa, which is a bulk modulus of 104 GPa. Each 1% of volume changes a by 0.42% and c by 0.15%.", "The r²SCAN gap changes by +1 meV when squeezed and by −1 meV when stretched, so dE/d ln V is −0.05 eV and dE/dP is 0.5 meV per GPa.", "The gap stays direct, so the least direct gap has nearly the same slope.", "The integral of the spin density's size, which is 0.58 μB per atom, changes by −0.40% when squeezed and by +0.38% when stretched, so d ln m/d ln V is 0.19.", "Its elastic constants give a hydrostatic bulk modulus of 97.6 GPa instead, so the modulus and any slopes are rough.", "A slope of under 1 eV in the volume is within the method's error, so even its sign is unsure.", "The remaining notes are on the crystal's structure and ground state.", "Without a U, the gap in r²SCAN of a compound with moments on an open d shell can be several times too narrow."]}, "run_times": {"this_property": ["r²SCAN relaxation in a fixed cell, 5 runs (6 atoms, 432 k-points, spin-polarised): from 6 s (1 step) to 10 s (3 steps) on 16 vCPUs (AMD EPYC), summing to 41 s.", "r²SCAN single point with band energies, 3 runs (6 atoms, 432 k-points, bands at 46 k-points, spin-polarised): 11 to 14 s each on 4 vCPUs (AMD EPYC), summing to 38 s.", "Together these used 13 vCPU-minutes."]}}